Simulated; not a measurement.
{"formula": "Ni2TeO6", "space_group": "P4_2/mnm", "property": "band gap", "method": {"name": "HSE06, without phonons or spin–orbit coupling", "program": "dft", "known_error": "In our tests on 44 magnetic insulators of 3d metals, HSE06 missed the measured gap, mostly an edge of absorption, by 0.7 eV on average, and was usually too wide."}, "notes": ["The least direct gap is taken within one spin.", "HSE06's band edges were sought on its k-mesh, at points where the ground state's bands lie at or near their edges, and where its own levels pointed to a narrower gap. So a place that symmetry doesn't fix is usually taken from those bands, and is only rough.", "HSE06 can hold up moments and open a false gap in a compound that is really a metal, as many with one d electron or a mixed valence are.", "HSE06 with spin–orbit coupling isn't set up here for magnets.", "Spin–orbit coupling, which is left out, may change this gap.", "Coordinates of k are in the reciprocal axes of the conventional cell.", "The remaining notes are on the crystal's structure and ground state.", "r²SCAN+U can choose the wrong magnetic order, or give one to a crystal that really has none."], "caution": "The crystal's structure or ground state is in some doubt; see the notes after the results.", "structure": {"cell": {"a": 4.527, "c": 8.891}, "sites": [["Ni", "4e", 0, 0, 0.3334], ["Te", "2a", 0, 0, 0], ["O", "4f", 0.3047, 0.3047, 0], ["O", "8j", 0.3086, 0.3086, 0.3329]], "relaxed_in": "r²SCAN+U (U = 2.4 eV on Ni)", "starting_structure": "a guess, made by putting other elements into another crystal's structure, and relaxing or resizing it with learned potentials"}, "values": {"band_gap_eV": 0.68, "gap_type": "indirect", "valence_top_at": "near k = (0.3, 0.3, 0)", "conduction_bottom_at": "Γ", "least_direct_gap_eV": 0.77, "least_direct_gap_at": "Γ", "band_gap_with_spin_orbit_eV": null, "sizes_of_the_largest_moments_within_atomic_spheres_μB": {"Ni": 1.08}}, "ground_state": {"method": "r²SCAN+U", "program": "dft", "energy_above_hull_meV_per_atom": 69, "band_gap_eV": 0.0, "band_gap_with_spin_orbit_eV": 0.0, "magnetic_order": "ferromagnetic", "kind_of_order_is_decided_in_this_method": false}, "notes_on_the_results": {"notes": ["Both edges belong to the majority spin.", "The structure was relaxed as a metal's, since r²SCAN+U leaves it no gap.", "The remaining notes are on the crystal's structure and ground state.", "The magnetic order is undecided, since the lowest states are too close to rank with confidence.", "The crystal comes out as a metal with its U, which suits insulators: a U favours moments, and an order of charges or orbitals that would open a gap can be missed."]}, "run_times": {"this_property": ["HSE06 single point with band energies, 3 runs (18 atoms, 72 k-points, spin-polarised): from 61 s (bands at 3 k-points) to 75 s (bands at 11 k-points) on 16 vCPUs (AMD EPYC), summing to 3.3 min.", "PBEsol+U single point, 2 runs (18 atoms, 18 k-points, spin-polarised): 11 to 12 s each on 4 vCPUs (Intel Xeon).", "PBEsol+U search for the lowest filling of the orbitals (18 atoms, 18 k-points, spin-polarised, light settings): 41 s on 4 vCPUs (Intel Xeon).", "Together these used 57 vCPU-minutes."]}}